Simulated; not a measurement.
{"subject": "Segregation of H as an interstitial to the coincidence interface of tetragonal MoSi2(110) with TiN(001)", "series": ["Guests as interstitials at the coincidence interface of tetragonal MoSi2(110) with TiN(001), in which the guest changes", "H as an interstitial at the interfaces of MoSi2 (C11b), in which the other material or the faces that meet changes"], "method": "Plane-wave PAW r²SCAN, at a cutoff of 510 eV, with no spin–orbit coupling, zero-point energy or entropy. The periodic cell has 204 sites and one guest for every 1.06 nm² of the interface, 9.0 Å from its images. Its size is fixed, and its second interface, whose atoms are held, is 13.7 Å away across the MoSi2. The learned potential PET-MAD proposed forms at the interface from 66 starts. r²SCAN relaxed 6 of those forms, mostly the likeliest to be lowest. The perfect crystal, in a cell of 81 sites, was searched likewise. Throughout, the perfect crystal included, the guest is an added atom. It may prefer another sort of site, which isn't compared here. A guest beside a vacancy wasn't tried, and a large one may lie lower there. Nor was it tried on the sites of the TiN or inside that, where it may lie lower. Relaxations ran to 0.015 eV/Å, looser than the program's default, on 4 k-points with a Gaussian smearing of 0.25 eV. Each energy is a single point on 22 k-points, at a smearing of 0.15 eV, with a search for lower electronic states, extrapolated to no smearing. In those the program solves a few k-points and interpolates to the rest, which isn't its default, and the search's trials take a coarser mesh. The other cells' meshes are about as dense. The other methods are such single points on r²SCAN's lowest structures, scaled to their own volume of MoSi2: PBEsol (480 eV, lengths × 0.9978) and RPBE (480 eV, lengths × 1.0101). Neighbours are an element's atoms up to 1.25 times as far as its nearest. A segregation energy is a form's energy less that of the guest's lowest form in the perfect crystal, so a negative one means that the interface binds it. The perfect crystal's lowest form was also relaxed in r²SCAN in a cell of 432 sites. That changes its lowest energy by -0.05 eV in r²SCAN, -0.05 eV in PBEsol and -0.05 eV in RPBE, and the segregation energies count from there. Whether the guest would dissolve or precipitate isn't tested.", "known_errors": "In our tests on 6 cases at interfaces, twice the area moved the lowest segregation energy by 0.04 eV on average (8% of the mean size, and at most 0.11 eV), and the change in the work of separation by 0.07 eV on average (8% of the mean size, and at most 0.18 eV). Harder searches on other potentials found a form over 0.05 eV lower, in the bulk or at the interface, in none of 20 random cases, and on the faces in 4 of 20. None of those tests had a compound wire or SiO2. An added guest in a conducting compound has many forms. In MoSi2 and WSi2 a defect's energy can converge slowly with the cell's size. So a weak binding's sign may differ at a lower coverage. ", "lab_check": "Too few measurements could be compared to pass or fail our segregation energies at interfaces. Against the only one, a loosely measured enthalpy at Al's interface with Al₂O₃, r²SCAN bound the guest too weakly, by 57% of the measured size.", "clean_interface": {"method": "r²SCAN", "surface_cells_of_wire_and_partner": [6, 12], "angle_between_their_shortest_lattice_vectors_deg": 1.7, "wire_strain_percent": 0, "partner_principal_strains_percent": [2.7, -3.8], "wire_thickness_A": 13.7, "partner_thickness_A": 9.2, "wire_atoms_in_a_full_layer": 18, "wire_atoms_added_at_the_interface": 0, "wires_outer_layers": [{"atoms": 18, "spacing_from_the_partners_first_layer_A": 2.57}], "pairs_across_the_interface": {"Mo-N": {"shortest_A": 2.45, "within_2.7_A": {"pairs_per_nm2": 3.8, "mean_A": 2.54}}, "Mo-Ti": {"shortest_A": 2.78, "within_3.77_A": {"pairs_per_nm2": 16.9, "mean_A": 3.21}}, "Si-N": {"shortest_A": 2.71}, "Si-Ti": {"shortest_A": 2.65, "within_3.25_A": {"pairs_per_nm2": 18.8, "mean_A": 2.9}}}, "work_of_separation_J_m2": 1.18, "work_of_parting_one_layer_within_the_wire_J_m2": 3.23, "found_by": "learned potentials' searches over translations and the number of the wire's formula units, with the lowest forms relaxed in r²SCAN. The orientation and termination were chosen, and the interface was kept sharp."}, "in_the_perfect_crystal": [{"form": "interstitial", "r²SCAN": {"nearest_site_of_the_clean_cell_A": 1.65, "guest_to_neighbours_A": {"Si": [1.8, 1.8], "Mo": [1.84, 1.84]}, "guest_Voronoi_volume_A3": 7.6, "largest_move_of_the_host_A": 0.15, "guest_Bader_charge_e": -0.62}}], "at_the_interface": [{"form": "interstitial, 0.2 Å from the plane", "such_places_per_nm2": 1.88, "r²SCAN": {"nearest_site_of_the_clean_cell_A": 1.7, "guest_to_neighbours_A": {"Mo": [1.74], "Si": [1.89, 2.32], "Ti": [1.96, 2.45], "N": [2.05, 2.47]}, "guest_Voronoi_volume_A3": 8.6, "largest_move_of_the_host_A": 0.12, "guest_Bader_charge_e": -0.47, "segregation_energy_eV": -1.04}}, {"form": "interstitial, on the plane", "such_places_per_nm2": 1.88, "r²SCAN": {"nearest_site_of_the_clean_cell_A": 1.57, "guest_to_neighbours_A": {"Mo": [1.69], "Ti": [1.89, 2.37], "N": [1.98], "Si": [2.13, 2.32]}, "guest_Voronoi_volume_A3": 8.9, "largest_move_of_the_host_A": 0.24, "guest_Bader_charge_e": -0.4, "segregation_energy_eV": -0.95}}, {"form": "interstitial, 0.3 Å from the plane", "such_places_per_nm2": 1.88, "r²SCAN": {"nearest_site_of_the_clean_cell_A": 1.57, "guest_to_neighbours_A": {"Mo": [1.75], "Si": [1.82, 2.13], "Ti": [1.88], "N": [2.35, 2.48]}, "guest_Voronoi_volume_A3": 9.0, "largest_move_of_the_host_A": 0.28, "guest_Bader_charge_e": -0.58, "segregation_energy_eV": -0.88}}, {"form": "interstitial, on the plane", "such_places_per_nm2": 1.88, "r²SCAN": {"nearest_site_of_the_clean_cell_A": 1.57, "guest_to_neighbours_A": {"Mo": [1.69], "N": [1.84], "Ti": [1.9, 1.95]}, "guest_Voronoi_volume_A3": 8.4, "largest_move_of_the_host_A": 0.31, "guest_Bader_charge_e": -0.4, "segregation_energy_eV": -0.8}}, {"form": "interstitial, 0.4 Å from the plane, towards the TiN", "such_places_per_nm2": 1.88, "r²SCAN": {"nearest_site_of_the_clean_cell_A": 1.05, "guest_to_neighbours_A": {"N": [1.1]}, "guest_Voronoi_volume_A3": 8.6, "largest_move_of_the_host_A": 0.15, "guest_Bader_charge_e": 0.22, "segregation_energy_eV": -0.56}}], "lowest_form": {"segregation_energy_eV": {"r²SCAN": -1.04, "PBEsol": -0.98, "RPBE": -0.97}, "agreement": "The methods agree on the sign. In r²SCAN, PBEsol and RPBE the interface binds the guest. They span 0.07 eV, or 7% of the largest."}, "cohesion": {"method": "The cell is parted between its two materials by 13 Å of vacuum, with a dipole correction, and relaxed. The change in the work of separation is the guest's energy on the faces less that in its lowest form at the interface (Rice and Wang's measure), so a positive one strengthens it and a negative one embrittles it. This is ideal brittle parting, with no plasticity, and it matters only as far as the guest gathers there. r²SCAN relaxed 4 of the potential's forms on the faces. The two materials stay joined at the cell's second interface.", "lab_check": "This sort missed its lab check, of the sign of a guest's effect on adhesion. With the guest in the lowest form that counted on either face, r²SCAN (in some cases r²SCAN+rVV10) had the right sign in 12 of 13 cases where it lowers a measured adhesion, and in 6 of 11 where it raises one (3 of 11 before we found values on oxides' faces unsound, and stopped counting them). With the guest kept on the wire's face those were 9 of 13 and 9 of 11. Most of the measurements are loose, and a bare face can be far more reactive than a real one.", "with_the_guest_on_the_face_of_the_wire": {"form": "added, 1.7 Å beyond the outermost plane of the face of MoSi2", "r²SCAN": {"guest_to_neighbours_A": {"Mo": [1.75]}, "largest_move_of_the_host_A": 0.04, "guest_Bader_charge_e": -0.36, "change_in_work_function_eV": 0.25, "segregation_energy_eV": -1.54}, "change_in_work_of_separation_eV_per_guest": {"r²SCAN": -0.5, "PBEsol": -0.41, "RPBE": -0.47}, "at_this_coverage": {"r²SCAN": {"J_m2": -0.08, "percent_of_the_clean_work": -6.4}}, "agreement": "The methods agree on the sign. In r²SCAN, PBEsol and RPBE it lowers the work of separation of the interface. They span 0.09 eV, or 18% of the largest."}, "with_the_guest_on_the_face_of_the_other_material": {"form": "added, 1.8 Å beyond the outermost plane of the face of TiN", "r²SCAN": {"guest_to_neighbours_A": {"Ti": [1.76]}, "largest_move_of_the_host_A": 0.25, "guest_Bader_charge_e": -0.53, "change_in_work_function_eV": 0.58, "segregation_energy_eV": -1.01}, "change_in_work_of_separation_eV_per_guest": {"r²SCAN": 0.03, "PBEsol": 0.4, "RPBE": 0.13}, "at_this_coverage": {"r²SCAN": {"J_m2": 0.0, "percent_of_the_clean_work": 0.4}}, "agreement": "In PBEsol and RPBE it raises the work of this parting, which isn't the easiest. In r²SCAN the value is within 0.05 eV of zero. They span 0.37 eV, or 92% of the largest."}}, "structure": {"about": "The lowest form at the interface, relaxed in r²SCAN, in Å, from the guest outwards. The interface is normal to z.", "cell": [[9.035, 0.0, 0.0], [-2.291, 11.755, 0.0], [0.0, 0.0, 22.87]], "atoms": "H 0.00 0.00 0.00; Mo 0.91 -0.80 -1.25; Si -1.45 0.59 -1.06; Ti 1.21 -0.22 1.53; N -0.24 1.17 1.67; Si 0.95 1.81 -1.10; Ti -1.86 -0.35 1.55; N -0.45 -1.82 1.61; Si -1.34 -2.11 -1.16; Ti 1.31 2.67 1.45; N 2.74 1.16 1.61; Ti -1.71 2.52 1.48; Si 3.18 0.53 -1.02; N 2.63 -1.74 1.57; Mo -0.23 1.17 -3.34; Ti 1.14 -3.12 1.40; Mo -1.35 3.14 -1.22; Si 0.88 -3.34 -1.23; Si -0.23 -1.43 -3.38; N -3.25 1.16 1.61; N 1.17 -0.32 3.62; Ti -0.24 1.16 3.64; Mo -3.61 -0.85 -1.07; Si 3.11 -2.05 -1.14; Si 2.04 -0.13 -3.36; N -1.84 -0.32 3.63; Ti -0.41 -1.82 3.63; N -3.42 -1.69 1.49; Ti -2.07 -3.26 1.38; Si -2.51 -0.15 -3.30; Si -3.66 1.82 -1.01; N -0.08 4.13 1.57; Ti 4.17 -0.29 1.60; Si 2.05 2.49 -3.30; Mo 3.17 3.21 -1.05; N 1.34 2.65 3.61; Si 0.88 4.46 -1.14; Ti 2.75 1.17 3.67; N -1.67 2.65 3.61; Ti 2.57 -1.81 3.63; Mo 2.05 -2.78 -3.38; Si -2.49 2.47 -3.33; N 0.99 -3.27 3.59; N -0.69 -4.77 1.35; Mo -2.49 -2.78 -3.34; Mo -1.28 -4.74 -1.03; Ti -3.25 1.17 3.68; Si -0.23 3.76 -3.37; Si -3.56 -3.46 -1.07; N 2.93 4.01 1.47; N -2.02 -3.26 3.59; Si -0.24 -4.07 -3.36; Ti 4.10 -3.18 1.23; Ti -3.43 -1.80 3.66; N -3.14 4.06 1.57; N 2.49 -4.66 1.35; Ti -0.09 4.12 3.61; N 4.18 -0.31 3.63; Mo 4.29 1.17 -3.33; Ti -4.68 2.61 1.60; Si 4.31 -1.44 -3.33; Mo 3.10 -4.67 -1.04; Mo 0.90 -0.79 -5.61; Si -3.55 4.39 -1.13; Si -1.35 0.52 -5.59; Ti -1.65 5.44 1.39; Ti 1.15 -0.30 5.76; N -0.25 1.17 5.79; Ti -0.61 -4.72 3.56; Si 0.88 1.82 -5.59; Si -1.34 5.68 -1.22; Ti 1.59 5.59 1.38; Ti -1.80 -0.30 5.77; N -0.42 -1.80 5.81; Si -1.37 -2.11 -5.62; Ti 2.93 4.11 3.65; N 4.01 -3.25 3.59; Ti -3.07 4.14 3.62; Ti 2.41 -4.72 3.55; Mo 2.03 5.12 -3.33; Si 3.17 0.53 -5.60; Ti 1.30 2.62 5.78; N -4.68 2.64 3.63; N 2.76 1.17 5.78; Ti -1.64 2.63 5.77; Mo -1.37 3.14 -5.60; N 2.60 -1.79 5.78; Mo -2.51 5.11 -3.37; Si 0.92 -3.39 -5.63; Si 2.07 -5.34 -3.36; Si 3.09 5.82 -1.08; Mo -3.62 -0.80 -5.59; Ti 1.00 -3.27 5.79; N -3.25 1.16 5.78; Si 4.28 -4.05 -3.33; Si -2.45 -5.36 -3.32; Si 3.16 -2.10 -5.62; N 1.52 5.58 3.58; N -1.49 5.59 3.59; Si -3.64 1.82 -5.60; Si -4.77 3.78 -3.32; Ti -2.02 -3.27 5.77; N -3.42 -1.78 5.77; Ti 4.19 -0.32 5.72; N -0.07 4.13 5.80; Mo 3.15 3.14 -5.59; Si 0.90 4.45 -5.62; Ti -4.60 5.50 1.20; N 5.42 -4.72 1.59; Mo -1.35 -4.71 -5.61; Si -3.60 -3.40 -5.62; N -0.61 -4.71 5.80; N 2.93 4.11 5.76; N -3.09 4.12 5.78; Ti 4.00 -3.29 5.77; Ti -4.68 2.64 5.72; N 2.41 -4.72 5.80; N 1.17 -0.30 7.77; Mo -0.24 1.17 -7.84; Mo 3.18 -4.71 -5.61; Si -0.22 -1.44 -7.87; N -1.81 -0.30 7.81; N -4.51 5.57 3.59; Ti 5.42 -4.72 3.57; Si -3.62 4.44 -5.62; Si 2.01 -0.14 -7.86; Ti -0.38 -1.82 7.92; Si -1.38 5.73 -5.62; Ti 1.53 5.59 5.76; Ti -1.49 5.60 5.78; Ti -0.24 1.17 8.12; Si -2.51 -0.15 -7.86; N 1.32 2.63 7.81; N -1.66 2.63 7.77; Ti 2.78 1.18 7.85; Si 2.04 2.49 -7.86; Ti 2.66 -1.69 7.89; Ti -3.27 1.15 7.85; Mo 2.04 -2.76 -7.87; Si -2.49 2.48 -7.86; Si 3.13 5.74 -5.62; N 1.08 -3.21 7.99; Mo -2.49 -2.76 -7.88; Si -0.25 3.78 -7.87; Ti -3.47 -1.75 7.84; N 4.18 -0.28 7.79; N -2.04 -3.20 8.00; Si -0.24 -4.07 -7.87; Ti -0.11 4.15 7.92; Mo 4.28 1.17 -7.85; Si 4.30 -1.44 -7.88; N 5.42 -4.72 5.76; Ti -4.49 5.61 5.77; Ti 2.98 4.09 7.84; N 4.06 -3.22 7.77; Ti -3.15 4.03 7.89; Ti -0.76 -4.82 8.05; N -4.67 2.62 7.79; Mo 2.01 5.10 -7.88; Ti 2.56 -4.60 8.05; Mo -2.51 5.10 -7.87; Si 2.06 -5.35 -7.87; Si -2.47 -5.36 -7.87; Si 4.29 -4.06 -7.87; N -1.56 5.54 7.99; N 1.55 5.53 8.00; Si -4.77 3.78 -7.88; Mo 0.90 -0.82 -10.09; Si -1.39 0.52 -10.08; Si 0.91 1.82 -10.08; Si -1.39 -2.11 -10.17; N -4.55 5.55 7.77; Si -0.27 -1.32 10.53; Si 3.16 0.52 -10.12; Mo -1.38 3.16 -10.08; Si 2.00 -0.11 10.48; Si 0.91 -3.38 -10.12; Si -2.53 -0.13 10.47; Mo -3.63 -0.82 -10.12; Mo -0.24 1.17 10.73; Si 3.14 -2.09 -10.17; Si -3.63 1.82 -10.13; Ti 5.42 -4.71 8.25; Si 2.04 2.46 10.47; Mo 1.95 -2.75 10.47; Mo -2.46 -2.80 10.39; Si -2.49 2.44 10.48; Mo 3.15 3.16 -10.11; Si 0.91 4.44 -10.17; Si -0.22 3.66 10.53; Mo -1.37 -4.72 -10.15; Si -3.60 -3.40 -10.18; Si 4.29 -1.41 10.42; Si -0.22 -4.09 10.60; Mo 4.27 1.17 10.63; Mo 3.18 -4.70 -10.15; Si -3.62 4.42 -10.17; Si -1.39 5.71 -10.12; Mo 1.97 5.13 10.39; Mo -2.43 5.08 10.47; Si 4.20 -3.97 10.46; Si -2.40 -5.46 10.46; Si 2.02 -5.34 10.60; Si -4.78 3.74 10.42; Si 3.12 5.73 -10.18"}, "run_times": ["relaxations with the learned potential PET-MAD, which propose the guest's sites, 3 runs (81 to 204 atoms): 61 to 393 s each on 16 vCPUs (AMD EPYC, Intel Xeon).", "r²SCAN relaxation, 14 runs (81 to 205 atoms): 67 to 1,207 s each on 8 vCPUs (AMD EPYC, Intel Xeon).", "r²SCAN single point, with a search for lower electronic states, in the DFT code, 4 runs (81 to 82 atoms): 295 to 420 s each on 8 vCPUs (AMD EPYC).", "PBEsol stresses of the perfect crystal, for its lattice, in the DFT code (3 atoms): 20 s on 16 vCPUs (AMD EPYC).", "PBEsol single point, with a search for lower electronic states, in the DFT code, 4 runs (81 to 82 atoms): 134 to 259 s each on 8 vCPUs (AMD EPYC, Intel Xeon).", "RPBE stresses of the perfect crystal, for its lattice, in the DFT code (3 atoms): 19 s on 16 vCPUs (AMD EPYC).", "RPBE single point, with a search for lower electronic states, in the DFT code, 4 runs (81 to 82 atoms): 167 to 208 s each on 8 vCPUs (AMD EPYC, Intel Xeon).", "r²SCAN single point, with a search for lower electronic states, in the DFT code (204 atoms): 1,449 s on 16 vCPUs (AMD EPYC).", "r²SCAN single point, with a search for lower electronic states, in the DFT code, 8 runs (204 to 205 atoms): 47 to 105 s each on one H200.", "PBEsol single point, with a search for lower electronic states, in the DFT code, 5 runs (204 to 205 atoms): 26 to 39 s each on one H200.", "RPBE single point, with a search for lower electronic states, in the DFT code, 5 runs (204 to 205 atoms): 25 to 50 s each on one H200.", "r²SCAN relaxation, 6 runs (204 to 205 atoms): 14 to 23 s each on one H200.", "rev-vdW-DF2 stresses of the perfect crystal, for its lattice, in the DFT code (3 atoms): 36 s on 16 vCPUs (Intel Xeon).", "rev-vdW-DF2 single point, with a search for lower electronic states, in the DFT code, 2 runs (81 to 82 atoms): 142 to 155 s each on 8 vCPUs (AMD EPYC).", "r²SCAN relaxation (433 atoms): 17 s on one H100.", "r²SCAN single point, with a search for lower electronic states, in the DFT code, 2 runs (432 to 433 atoms): 56 to 74 s each on one H100.", "PBEsol single point, with a search for lower electronic states, in the DFT code, 2 runs (432 to 433 atoms): 26 to 38 s each on one H100.", "RPBE single point, with a search for lower electronic states, in the DFT code, 2 runs (432 to 433 atoms): 25 to 40 s each on one H100.", "rev-vdW-DF2 single point, with a search for lower electronic states, in the DFT code, 2 runs (432 to 433 atoms): 31 to 55 s each on one H100."]}